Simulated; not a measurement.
{"formula": "Co2ZnC", "space_group": "R3m", "property": "plasma frequency and Fermi velocity", "method": {"name": "r²SCAN", "program": "The DFT code and BoltzTraP2 26.3.1", "known_error": "In our tests on 28 metals, its plasma frequencies missed the measured ones by 13% in the median and were mostly too high, most of all in the magnets Fe and FeSn, at 1.7 and 2.6 times the measured."}, "notes": ["BoltzTraP2 interpolated the bands from 540 irreducible k-points. The sums over the Fermi surface are at 300 K, without spin–orbit coupling. The plasma frequency is Drude's, unscreened. All electrons are taken to have one mean free path λ, which isn't calculated. Correlations that make electrons heavier are left out.", "The remaining notes are on the crystal's structure and ground state.", "r²SCAN puts the magnetic metals Cr, Fe and Co too low in energy beside many of their compounds, so one that has been made can seem unstable, most of all where that element is among its competing phases."], "values": {"plasma_frequency_eV": 2.94, "rms_fermi_velocity_1e5_m_per_s": 2.61, "resistivity_times_mean_free_path_1e-16_ohm_m2": 16.3, "lowest_plasma_frequency_eV": 2.31, "highest_plasma_frequency_eV": 3.21, "resistivity_times_mean_free_path_along_best_axis_1e-16_ohm_m2": 13.0, "resistivity_times_mean_free_path_along_worst_axis_1e-16_ohm_m2": 32.1}, "structure": {"cell": {"a": 2.802, "c": 17.902}, "sites": [["Co", "3a", 0, 0, 0], ["Co", "3a", 0, 0, 0.2249], ["Zn", "3a", 0, 0, 0.4462], ["C", "3a", 0, 0, 0.6129]], "relaxed_in": "r²SCAN", "starting_structure": "a calculated one from the Alexandria database"}, "ground_state": {"method": "r²SCAN", "program": "dft", "energy_above_hull_meV_per_atom": 195, "magnetic_order": "none"}, "notes_on_the_results": {"notes": ["The plasma frequency is 3.21 eV in the ab plane and 2.31 along c, with a root mean square of 2.94. On their own k-mesh, these sums have 0.49 states per eV and atom at the Fermi level.", "The resistivity times λ is 13.0 × 10⁻¹⁶ Ω m² in the ab plane and 32.1 along c, with a harmonic mean of 16.3."]}, "run_times": {"this_property": ["r²SCAN single point with band energies, 3 runs (4 atoms, 1,323 k-points): from 11 s (bands at 264 k-points) to 15 s (bands at 540 k-points) on 4 vCPUs (AMD EPYC), summing to 40 s.", "BoltzTraP2, band interpolation and Boltzmann transport, 2 runs (4 atoms): 4 s (4 bands, 540 irreducible k-points) and 5 s (3 bands, 264 irreducible k-points) on 4 vCPUs (AMD EPYC).", "Together these used 3.3 vCPU-minutes."]}}